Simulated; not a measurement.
{"formula": "AgTaO3", "space_group": "R3c", "property": "relaxed structure and ground state", "method": {"name": "r²SCANh", "program": "dft", "in_general": "The crystal is relaxed with density functional theory in a plane-wave PAW code, using r²SCANh, a hybrid of r²SCAN with a tenth of exact exchange, with spin. DFT starts from a learned potential's guess (PET-MAD or PET-OMat) where that lies near the starting structure, and from the starting structure too where the guess goes far. A few collinear magnetic orders are tried wherever a moment survives, and the relaxation keeps the starting symmetry unless such an order lowers it. All this is at 0 K, for perfectly ordered crystals, without zero-point energy, spin–orbit coupling, a Hubbard U or long-range dispersion forces. Here r²SCAN relaxes each crystal first and searches its magnetic orders. r²SCANh then relaxes it again on a coarser k-mesh, and its energy is corrected to the usual mesh by the change that r²SCAN shows between the two. That leaves an error of about 2 meV per atom in an insulator, and up to 20 in a metal. Where both functionals give a crystal no moments and a gap of over 0.15 eV, and r²SCAN shows that the coarser mesh displaces its structure, that is corrected in the same way."}, "values": {"volume_Å3_per_atom": 12.06, "density_g_per_cm3": 9.28, "formation_energy_eV_per_atom": -2.254, "band_gap_eV": 3.21, "least_direct_gap_eV": 3.3, "magnetic_order": "none"}, "structure": {"cell": {"a": 5.516, "c": 13.727}, "sites": [["Ag", "6a", 0, 0, 0], ["Ta", "6a", 0, 0, 0.251], ["O", "18b", -0.0005, 0.4439, 0.4985]], "relaxed_in": "r²SCANh", "starting_structure": "a measured one from the Crystallography Open Database", "before_relaxation": {"space_group": "R3c", "cell": {"a": 5.528, "c": 13.716}, "sites": [["Ag", "6a", 0, 0, 0], ["Ta", "6a", 0, 0, 0.2492], ["O", "18b", 0.0097, 0.4499, 0.4982]]}}, "measured": ["Measured at an unlisted temperature: a = 5.528 Å and c = 13.716 Å (Zeitschrift für Kristallographie 177, 53, 1986; COD 8103400). The relaxed volume is 0.3% smaller. In the measured cell, the relaxed fractional coordinates put every atom within 0.05 Å of its measured place."], "notes_on_the_results": {"notes": ["Relaxed AgTaO₃: space group R3c, which is within 0.1 Å of space group R-3c, 10 atoms in the primitive cell, 12.06 Å³ per atom, 9.28 g/cm³", "Neighbours: Ag has 9 O (3 at 2.45, 3 at 2.79 and 3 at 2.82 Å) [3 more O at 3.07 Å]. Ta has 6 O (3 at 1.97 and 3 at 2.00 Å) [TaO₆ octahedron]. O has 2 Ta at 1.97 and 2.00 Å (162° apart) and 3 Ag (1 at 2.45, 1 at 2.79 and 1 at 2.82 Å). The shortest Ag–Ta distance is 3.38 Å, Ag–Ag 3.92 Å and Ta–Ta 3.92 Å.", "Formation energy: −2.254 eV per atom, from fcc Ag (space group Fm-3m), bcc Ta (space group Im-3m) and O₂ molecules.", "Magnetism: no moments.", "r²SCAN had relaxed the crystal to 12.12 Å³ per atom.", "Band gap (r²SCANh): 3.21 eV, indirect, from a point near k = (0.53, 0, 0.11) to the zone-boundary point k = (0, 0.5, 1). The least direct gap is 3.30 eV, at the zone-boundary point k = (0, 0.5, 1). On this structure r²SCAN's gap is 2.36 eV, and its least direct gap is 2.45 eV. Here k is in the reciprocal axes of the conventional cell."]}, "run_times": {"this_calculation": ["r²SCAN single point, 3 runs (10 atoms): from 4 s (50 k-points) to 8 s (7×7×7 k-mesh) on 4 vCPUs (AMD EPYC), summing to 18 s.", "r²SCAN relaxation (10 atoms, 4×4×4 k-mesh, 6 steps): 8 s on 4 vCPUs (AMD EPYC).", "r²SCAN relaxation (10 atoms, 7×7×7 k-mesh, 2 steps): 8 s on 16 vCPUs (AMD EPYC).", "r²SCANh relaxation (10 atoms, 50 k-points, 5 steps): 17 s on 16 vCPUs (AMD EPYC).", "r²SCAN single point with band energies, 2 runs (10 atoms, 4×4×4 k-mesh): 5 s (bands at 18 k-points) and 8 s (bands at 62 k-points) on 4 vCPUs (AMD EPYC).", "r²SCANh single point with band energies (10 atoms, 4×4×4 k-mesh, bands at 2 k-points): 18 s on 16 vCPUs (AMD EPYC).", "Together these used 14 vCPU-minutes."]}}